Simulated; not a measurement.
{"formula": "Zr2Ru5GaSi2", "space_group": "P4/mbm", "property": "Bader charges", "method": {"name": "r²SCAN, with Bader's analysis of the density", "program": "our DFT code", "known_error": "In our tests on over 100 crystals, our DFT code's and VASP's mean charges of an element differed by 0.01 e in the median, and by about 0.3 e at most, in perchlorates, where our DFT code's match a calculation with all the electrons."}, "notes": ["Sites are numbered by element in the order of the structure's list, and are given only where an element's atoms differ by 0.05 e or more.", "A Bader charge is not an oxidation state: in a salt it's usually smaller, and in an alloy it also counts how the atoms share the space.", "Our own script averages the atoms' charges, and gives any maximum of the density on a bond between two like atoms of a non-metal or metalloid to those atoms.", "Electrons between the atoms, as in an electride, count as an atom's unless the density has a maximum there."], "values": {"mean_charges_e": {"Zr": 1.72, "Ru": -1.03, "Ga": 0.33, "Si": 0.68}, "charges_of_unlike_sites_e": {"Ru1": -1.18, "Ru2": -0.99}, "mean_basin_volumes_Å3": {"Zr": 13.1, "Ru": 18.4, "Ga": 12.8, "Si": 9.6}}, "structure": {"cell": {"a": 9.694, "c": 3.19}, "sites": [["Zr", "4g", 0.1735, 0.6735, 0], ["Ru", "2c", 0, 0.5, 0.5], ["Ru", "8j", 0.0664, 0.2069, 0.5], ["Ga", "2a", 0, 0, 0], ["Si", "4g", 0.3721, 0.8721, 0]], "relaxed_in": "r²SCAN", "starting_structure": "a calculated one from the Alexandria database"}, "ground_state": {"method": "r²SCAN", "program": "our DFT code", "energy_above_hull_meV_per_atom": 0, "magnetic_order": "none"}, "run_times": {"this_property": ["Our DFT code, r²SCAN single point with Bader charges (20 atoms, 288 k-points): 70 s on 16 vCPUs (Intel Xeon)."]}}